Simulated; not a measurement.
{"formula": "C5H5N3O", "space_group": "P2_1/c", "property": "band gap", "method": {"name": "HSE06, without phonons or spin–orbit coupling, but for the values that name the coupling", "program": "dft", "known_error": "In our tests on crystals of molecules or rare-gas atoms, HSE06's gap was 2 to 4.6 eV narrower than our G₀W₀'s and 3.8 narrower than one measured band gap, though 0.3 above one edge of absorption."}, "notes": ["Coordinates of k are in the reciprocal axes of the conventional cell."], "values": {"band_gap_eV": 4.22, "gap_type": "indirect, but nearly direct", "valence_top_at": "zone-boundary point k = (0.5, 0, −0.5)", "conduction_bottom_at": "zone-boundary point k = (0.5, 0, 0)", "least_direct_gap_eV": 4.24, "least_direct_gap_at": "zone-boundary point k = (0.5, 0, 0)", "band_gap_with_spin_orbit_eV": 4.22}, "structure": {"cell": {"a": 7.522, "b": 7.194, "c": 9.584, "beta": 101.62}, "sites": [["C", "4e", 0.0656, 0.1298, 0.343], ["C", "4e", 0.1161, 0.269, 0.4434], ["C", "4e", 0.2432, 0.2226, 0.5641], ["C", "4e", 0.2646, 0.5671, 0.977], ["C", "4e", 0.3534, 0.7434, 0.4921], ["H", "4e", 0.0396, 0.6555, 0.2507], ["H", "4e", 0.0573, 0.0937, 0.9268], ["H", "4e", 0.288, 0.1772, 0.1486], ["H", "4e", 0.4031, 0.7612, 0.7104], ["H", "4e", 0.4987, 0.5691, 0.6366], ["O", "4e", 0.3575, 0.6487, 0.3844], ["N", "4e", 0.142, 0.5384, 0.8577], ["N", "4e", 0.3172, 0.0536, 0.5826], ["N", "4e", 0.426, 0.6898, 0.6237]], "relaxed_in": "r²SCAN+rVV10", "starting_structure": "a measured one from the Crystallography Open Database"}, "ground_state": {"method": "r²SCAN+rVV10", "program": "dft", "energy_above_hull_meV_per_atom": 195, "band_gap_eV": 3.01, "magnetic_order": "none"}, "notes_on_the_results": {"notes": ["Spin–orbit coupling doesn't change the gap in r²SCAN on this structure, and so is taken not to change HSE06's.", "The remaining notes are on the crystal's structure and ground state.", "Its volume ends 8% smaller than in the measured structure from which it began. The calculation leaves out thermal and zero-point expansion."]}, "run_times": {"this_property": ["HSE06 single point with band energies (56 atoms, 12 k-points, bands at 7 k-points): 35 s on 16 vCPUs (Intel Xeon).", "r²SCAN single point, 2 runs (56 atoms): 7 s (24 k-points) and 21 s (80 k-points) on 16 vCPUs (Intel Xeon).", "r²SCAN single point with band energies, 3 runs (56 atoms, 24 k-points): from 15 s (bands at 27 k-points) to 20 s (bands at 44 k-points) on 16 vCPUs, summing to 51 s.", "r²SCAN+SOC single point with band energies (56 atoms, 24 k-points, with a search for the band edges over many further k-points): 30 s on 16 vCPUs (Intel Xeon).", "Together these used 38 vCPU-minutes.", "Of these, the runs added for a study of the band edges with spin–orbit coupling (methods run: r²SCAN, r²SCAN+SOC) used 29 vCPU-minutes.", "A calculation may also rest on runs that weren't added for it."]}}